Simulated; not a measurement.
{"formula": "Rb4PdP2S8", "space_group": "P-1", "property": "Bader charges", "method": {"name": "r²SCAN+rVV10, with Bader's analysis of the density", "program": "our DFT code", "known_error": "In our tests on over 100 crystals, our DFT code's and VASP's mean charges of an element differed by 0.01 e in the median, and by about 0.3 e at most, in perchlorates, where our DFT code's match a calculation with all the electrons."}, "notes": ["Sites are numbered by element in the order of the structure's list, and are given only where an element's atoms differ by 0.05 e or more.", "A Bader charge is not an oxidation state: in a salt it's usually smaller, and in an alloy it also counts how the atoms share the space.", "Our own script averages the atoms' charges, and gives any maximum of the density on a bond between two like atoms of a non-metal or metalloid to those atoms.", "The remaining notes are on the crystal's structure and ground state.", "The gap in r²SCAN+rVV10 is typically 20 to 30% too narrow, by our tests."], "values": {"mean_charges_e": {"Rb": 0.83, "Pd": 0.34, "P": 1.64, "S": -0.87}, "charges_of_unlike_sites_e": {"S1": -0.73, "S2": -0.97, "S3": -1.04, "S4": -0.74}, "mean_basin_volumes_Å3": {"Rb": 27.9, "Pd": 19.8, "P": 10.2, "S": 32.2}}, "structure": {"cell": {"a": 6.633, "b": 7.009, "c": 9.164, "alpha": 88.41, "beta": 75.22, "gamma": 82.86}, "sites": [["Rb", "2i", 0.2858, 0.7621, 0.4904], ["Rb", "2i", 0.2986, 0.309, 0.1239], ["Pd", "1a", 0, 0, 0], ["P", "2i", 0.1593, 0.2626, 0.728], ["S", "2i", 0.1448, 0.7985, 0.1651], ["S", "2i", 0.2264, 0.5089, 0.8005], ["S", "2i", 0.2155, 0.2518, 0.5019], ["S", "2i", 0.313, 0.0243, 0.8149]], "relaxed_in": "r²SCAN+rVV10", "starting_structure": "a calculated one from the Open Quantum Materials Database"}, "ground_state": {"method": "r²SCAN+rVV10", "program": "our DFT code", "energy_above_hull_meV_per_atom": 0, "magnetic_order": "none"}, "run_times": {"this_property": ["Our DFT code, r²SCAN+rVV10 single point with Bader charges (15 atoms, 112 k-points): 15 s on 16 vCPUs (AMD EPYC)."]}}